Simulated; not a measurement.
{"formula": "Sr2Au4InAl3", "space_group": "P-4m2", "property": "relaxed structure and formation energy", "method": {"name": "r²SCAN", "program": "our DFT code", "known_error": "On alloys and other crystals with few anions or none in our tests, it missed measured formation enthalpies by 0.05 eV per atom and volumes by 1.5% on average. Its competing phases and elements may have used any of our builds. Put on one zero, their energies agreed within 0.13 meV per atom in nine of ten, but about one magnetic run in fifty ended in another state."}, "notes": ["A learned potential took the relaxation's first steps, and DFT finished it. No distortion of lower symmetry was looked for, except any that an order of spins or orbitals brings, so the crystal may be unstable against one.", "The values with spin–orbit coupling rest on a further run, with no atom moved. All the others leave it out. In our tests on six compounds, our DFT code and VASP differed by 0.01 eV per atom on average in the coupling's effect on the formation energy.", "The hull is built from a list of measured and predicted phases of these elements, in the same method. Most of those were relaxed by a learned potential and then loosely by DFT, which in a few left the potential's cell as it was.", "In our tests the cohesive energies of 22 transition metals missed by 0.4 eV per atom on average, and a compound carries its elements' errors in proportion.", "The states at the Fermi level are averaged over about 0.1 eV.", "A label such as Au1 counts that element's sites, in the structure's order.", "The formation energy is relative to fcc Sr (ferromagnetic in r²SCAN, unlike the real metal; the moments lower that metal by about 8 meV per Sr atom), fcc Au, tetragonal In and fcc Al.", "Our list of phases has no other structure of this formula, so none was compared."], "values": {"formation_energy_eV_per_atom": -0.671, "energy_above_hull_meV_per_atom": 21, "cohesive_energy_eV_per_atom": 3.72, "band_gap_eV": 0.0, "states_at_fermi_level_per_eV_per_atom": 0.43, "unenhanced_sommerfeld_coefficient_mJ_per_K2_per_mol_of_atoms": 1.01, "density_g_per_cm3": 8.71, "volume_Å3_per_atom": 22.11, "magnetic_order": "none", "formation_energy_with_spin_orbit_eV_per_atom": -0.694, "band_gap_with_spin_orbit_eV": 0.0, "states_at_fermi_level_with_spin_orbit_per_eV_per_atom": 0.42, "dimensions_of_bonding": 3, "is_polar": false, "nearest_neighbours_Å": {"Au–Al": 2.55, "Au–In": 2.75, "Sr–Au": 3.42}, "neighbours": {"Sr": "8 Au (4 at 3.42 and 4 at 3.47 Å), 6 Al (4 at 3.48 and 2 at 3.57 Å) and 2 In at 3.57 Å", "Au1 and Au2": "4 Al at 2.60 Å, 4 Au at 3.20 Å and 4 Sr at 3.47 Å [distorted cuboctahedron]", "Au3": "3 Al (1 at 2.55 and 2 at 2.75 Å), 2 In at 2.75 Å and 4 Sr at 3.42 Å", "In": "4 Au at 2.75 Å, 4 Al at 3.20 Å and 4 Sr at 3.57 Å [distorted cuboctahedron]", "Al1": "4 Au at 2.75 Å, 4 In at 3.20 Å and 4 Sr at 3.57 Å [distorted cuboctahedron]", "Al2": "5 Au (1 at 2.55 and 4 at 2.60 Å) and 4 Sr at 3.48 Å"}, "lowest_mixture_of_other_formulas": [{"formula": "SrAu2InAl", "space_group": "P4/nmm", "share_of_atoms": 0.5, "formation_energy_eV_per_atom": -0.683, "structure_is_from": "OQMD"}, {"formula": "SrAu2Al2", "space_group": "I4/mmm", "share_of_atoms": 0.5, "formation_energy_eV_per_atom": -0.701, "structure_is_from": "OQMD"}], "energy_above_that_mixture_meV_per_atom": 21}, "structure": {"cell": {"a": 4.532, "c": 10.764}, "sites": [["Sr", "2g", 0, 0.5, 0.2442], ["Au", "1a", 0, 0, 0], ["Au", "1b", 0.5, 0.5, 0], ["Au", "2g", 0, 0.5, 0.645], ["In", "1c", 0.5, 0.5, 0.5], ["Al", "1d", 0, 0, 0.5], ["Al", "2g", 0, 0.5, 0.8818]], "relaxed_in": "r²SCAN", "before_relaxation": {"source": "a calculated one from the Alexandria database", "space_group": "P-4m2", "cell": {"a": 4.579, "c": 10.82}, "sites": [["Sr", "2g", 0, 0.5, 0.2436], ["Au", "1a", 0, 0, 0], ["Au", "1b", 0.5, 0.5, 0], ["Au", "2g", 0, 0.5, 0.6466], ["In", "1c", 0.5, 0.5, 0.5], ["Al", "1d", 0, 0, 0.5], ["Al", "2g", 0, 0.5, 0.883]]}}, "notes_on_the_results": {"notes": ["No lower state came from starting with parallel spins."]}, "run_times": {"relaxation_and_ground_state": ["The learned potential PET-MAD, first guess at the structure, which DFT may not use (10 atoms): 14 s on 4 vCPUs (AMD EPYC).", "Our DFT code, r²SCAN single point, 5 runs (10 atoms): from 6 s (144 k-points, light settings) to 26 s (75 k-points, spin-polarised) on 4 vCPUs (AMD EPYC), summing to 1.7 min.", "Our DFT code, r²SCAN relaxation, 2 runs (10 atoms): 18 s (384 k-points, 5 steps) and 19 s (192 k-points, 6 steps) on 16 vCPUs (AMD EPYC).", "Our DFT code, r²SCAN single point with band energies (10 atoms, 196 k-points, bands at 121 k-points): 17 s on 16 vCPUs (AMD EPYC).", "Our DFT code, r²SCAN single point with density of states (10 atoms, 147 k-points, 1,176-point k-mesh for the density of states): 12 s on 16 vCPUs (AMD EPYC).", "Our DFT code, r²SCAN+SOC single point with density of states (10 atoms, 147 k-points, 1,176-point k-mesh for the density of states): 41 s on 16 vCPUs (AMD EPYC).", "Together these used 36 vCPU-minutes."]}}